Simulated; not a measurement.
{"formula": "C14H14ClNO6", "space_group": "P-1", "property": "effective masses", "method": {"name": "r²SCAN+rVV10 without spin–orbit coupling or phonons, as the bare bands' conductivity masses, averaged over each edge's carriers at 300 K", "program": "The DFT code and BoltzTraP2 26.3.1"}, "notes": ["A carrier's mass is the harmonic mean over directions.", "The distance to the next band is the least at one k-point, among the states within 0.1 eV of the edge.", "A density-of-states mass gives the effective density of states at 300 K, and can lie under the conductivity mass where a band isn't parabolic.", "Values are capped at 50 mₑ. A heavier mass is only rough, and the interpolation's noise can make it far too light.", "Coordinates of k are in the reciprocal axes of the conventional cell.", "The remaining notes are on the crystal's structure and ground state.", "In a crystal of molecules, the gap in r²SCAN+rVV10 was typically 35 to 45% narrower than by G₀W₀ in our tests."], "values": {"electron_mass_mₑ": 14, "electron_masses_by_direction_mₑ": {"at 9° from b": 7.0, "at 21° from the normal to the bc plane": 19, "at 17° from the normal to the ab plane": "over 50"}, "electron_density_of_states_mass_mₑ": 7.1, "effective_density_of_conduction_states_at_300_K_per_cm3": 4.7e+20, "conduction_bottom_at": "zone-boundary point k = (0.5, 0.5, 0.5)", "distance_to_the_next_conduction_band_eV": 0.01, "hole_mass_mₑ": 16, "hole_masses_by_direction_mₑ": {"along a": 6.4, "at 15° from the normal to the ac plane": 36, "normal to the ab plane": "over 50"}, "hole_density_of_states_mass_mₑ": 8.1, "effective_density_of_valence_states_at_300_K_per_cm3": 5.8e+20, "valence_top_at": "zone-boundary point k = (0.5, 0, 0.5)", "distance_to_the_next_valence_band_eV": 0.14}, "structure": {"cell": {"a": 5.487, "b": 8.973, "c": 14.724, "alpha": 74.04, "beta": 82.18, "gamma": 72.84}, "sites": [["C", "2i", 0.0287, 0.2595, 0.2363], ["C", "2i", 0.0832, 0.6637, 0.0882], ["C", "2i", 0.1899, 0.1728, 0.0308], ["C", "2i", 0.1991, 0.8089, 0.4432], ["C", "2i", 0.2405, 0.0209, 0.1097], ["C", "2i", 0.2737, 0.1363, 0.249], ["C", "2i", 0.2886, 0.8354, 0.5196], ["C", "2i", 0.2986, 0.3382, 0.5123], ["C", "2i", 0.3393, 0.6188, 0.8519], ["C", "2i", 0.3604, 0.7079, 0.3909], ["C", "2i", 0.3726, 0.0331, 0.1892], ["C", "2i", 0.3867, 0.3663, 0.588], ["C", "2i", 0.4375, 0.1249, 0.3236], ["C", "2i", 0.4577, 0.2385, 0.4577], ["H", "2i", 0.0029, 0.8644, 0.4246], ["H", "2i", 0.0644, 0.3338, 0.8542], ["H", "2i", 0.0611, 0.9904, 0.135], ["H", "2i", 0.1076, 0.5585, 0.0608], ["H", "2i", 0.1015, 0.393, 0.4946], ["H", "2i", 0.1619, 0.9104, 0.5618], ["H", "2i", 0.1697, 0.3004, 0.3651], ["H", "2i", 0.2633, 0.6633, 0.1111], ["H", "2i", 0.2637, 0.445, 0.6296], ["H", "2i", 0.2942, 0.5055, 0.8871], ["H", "2i", 0.3324, 0.0481, 0.742], ["H", "2i", 0.3661, 0.9236, 0.0804], ["H", "2i", 0.4343, 0.6558, 0.8987], ["H", "2i", 0.4558, 0.6063, 0.787], ["O", "2i", 0.0166, 0.8084, 0.0135], ["O", "2i", 0.052, 0.6365, 0.7191], ["O", "2i", 0.1064, 0.7461, 0.831], ["O", "2i", 0.3245, 0.2646, 0.0087], ["O", "2i", 0.3445, 0.9742, 0.6682], ["O", "2i", 0.3996, 0.0667, 0.8007], ["N", "2i", 0.3459, 0.2234, 0.382], ["Cl", "2i", 0.2384, 0.6703, 0.299]], "relaxed_in": "r²SCAN+rVV10", "starting_structure": "a measured one from the Crystallography Open Database"}, "ground_state": {"method": "r²SCAN+rVV10", "program": "dft", "energy_above_hull_meV_per_atom": 237, "magnetic_order": "none"}, "notes_on_the_results": {"notes": ["Electrons, whose edge lies at the zone-boundary point k = (0.5, 0.5, 0.5): 7.04 mₑ at 9° from b, 18.9 at 21° from the normal to the bc plane and 53 at 17° from the normal to the ab plane, with a harmonic mean of 14.0. Their density-of-states mass, with all bands and valleys, is 7.07 mₑ. At the edge's own wavevector, the next band lies 0.10 eV higher. Among the states within 0.1 eV of the edge, that vertical distance falls to about 0.01 eV.", "Holes, whose edge lies at the zone-boundary point k = (0.5, 0, 0.5): 6.42 mₑ along a, 36.3 at 15° from the normal to the ac plane and 260 normal to the ab plane, with a harmonic mean of 16.0. Their density-of-states mass, with all bands and valleys, is 8.11 mₑ. At the edge's own wavevector, the next band lies 0.19 eV lower. Among the states within 0.1 eV of the edge, that vertical distance falls to about 0.14 eV.", "The remaining notes are on the crystal's structure and ground state.", "Its volume ends 5% smaller than in the measured structure from which it began. The calculation leaves out thermal and zero-point expansion."], "on_the_method": {"known_error": "We have no test on crystals of molecules or on bands as narrow as its electrons' and holes', whose masses depend strongly on the functional, and whose real carriers often hop as small polarons."}}, "run_times": {"this_property": ["r²SCAN+rVV10 single point with band energies, 4 runs (72 atoms, 24 k-points): from 39 s (bands at 52 k-points) to 2.3 min (bands at 320 k-points) on 16 vCPUs (Intel Xeon), summing to 6.1 min.", "BoltzTraP2, band interpolation and Boltzmann transport (72 atoms, 4 bands, 185 irreducible k-points): 2 s on 4 vCPUs (Intel Xeon).", "Together these used 98 vCPU-minutes."]}}